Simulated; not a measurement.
{"formula": "Sr2CaOsO6", "space_group": "P2_1/c", "property": "refractive index and optical absorption", "method": {"name": "r²SCAN by independent particles, moved to HSE06's gap, without excitons, local fields, phonons or spin–orbit coupling", "program": "dft", "known_error": "We have no test on magnets, and in our tests on 54 other crystals with direct gaps over 1.2 eV, it missed the refractive index measured below the gap by 3% on average."}, "notes": ["Spin–orbit coupling, which is left out, may change the gap and this spectrum.", "The onsets share the error of HSE06's gap. In our one test on a magnet of a 4d or 5d metal HSE06's gap was about 2 eV wider than the measured one, and in 44 magnetic insulators of 3d metals it missed by 0.7 eV on average.", "The remaining notes are on the crystal's structure and ground state.", "The magnetic orders were compared without spin–orbit coupling, which is strong on Os, and can change which is lowest.", "r²SCAN can choose the wrong magnetic order, or give one to a crystal that really has none."], "caution": "Some of these results are doubtful; see the notes after them.", "values": {"refractive_index_at_long_wavelengths": 2.91, "electronic_permittivity": 8.65, "refractive_index_at_589_nm": 1.83, "refractive_index_at_589_nm_by_polarisation": {"at 7° from c": 0.51, "along b": 1.49, "nearly perpendicular to the bc plane": 3.51}, "birefringence_at_long_wavelengths": 0.976, "birefringence_at_589_nm": 3.0, "abbe_number": null, "onset_of_direct_absorption_at_1_per_μm_eV": 1.35, "onset_above_band_gap_eV": 0.0, "onset_of_direct_absorption_at_10_per_μm_eV": 1.35, "direct_absorption_at_589_nm_per_μm": 16, "efficiency_of_an_ideal_solar_cell_0.5_μm_thick_by_direct_absorption_percent": 30.1}, "structure": {"cell": {"a": 5.759, "b": 5.856, "c": 9.974, "beta": 125.22}, "sites": [["Sr", "4e", 0.2591, 0.0422, 0.7484], ["Ca", "2a", 0, 0, 0], ["Os", "2d", 0.5, 0, 0.5], ["O", "4e", 0.1953, 0.0224, 0.2725], ["O", "4e", 0.2735, 0.6933, 0.0417], ["O", "4e", 0.3586, 0.2353, 0.0439]], "relaxed_in": "r²SCAN", "starting_structure": "a calculated one from the Alexandria database"}, "ground_state": {"method": "r²SCAN", "program": "dft", "energy_above_hull_meV_per_atom": 0, "magnetic_order": "antiferromagnetic"}, "notes_on_the_results": {"notes": ["Every transition is moved up by 1.11 eV, which makes the least direct gap 1.35 eV, as in HSE06. That is also its band gap.", "The transition across r²SCAN's least direct gap is weak: its Kane energy 2|p|²/m is 0.02 eV, as a mean over polarisations. Several states lie at each end, and the Kane energy is summed over those at one end. No transition at that point up to 3.0 eV higher has a mean Kane energy of 1 eV. But absorption is strong just above that gap, so the transition across the least direct gap doesn't describe the edge.", "Up to 8 eV, the mean ε₂, smoothed by 0.1 eV, has 5 peaks, of which the lowest in energy and the most prominent are 29 at 1.4 eV, 3.0 at 2.2 eV, 1.4 at 2.6 eV and 5.4 at 4.7 eV.", "Light of 589 nm lies above the direct gap, so the index there is the real part of a complex one, which we haven't tested and which can change fast with the wavelength. The mean index rises by 0.9810 from 656 to 486 nm, for an Abbe number of 0.9, which doesn't count, since the crystal absorbs at or near those wavelengths.", "The mean indices, the absorption, its onsets and the efficiency are from n and k averaged over the three principal polarisations, whose permittivities are the eigenvalues of the complex tensor. The electronic permittivity is the mean of those eigenvalues in the static limit, and so needn't be the mean index squared. At 589 nm the three polarisations have indices of 0.51, 1.49 and 3.50, and coefficients 4πk/λ of 16, 17 and 17 per μm. Where the polarisations differ much, a real film or powder can be far from their mean, depending on its grains' size and orientation. Strong transitions at lower photon energies push at least one polarisation's ε₁ near or below zero there. Local fields and those transitions' lifetimes would move and weaken that resonance, so the values at this wavelength are only rough.", "Sunlight (AM1.5G) offers 34.8 mA/cm² above the band gap of 1.35 eV, of which a film 500 nm thick on a mirror, with no reflection at its front, absorbs 31.2. With only the radiative loss of a perfect absorber with that gap, a film's efficiency would be 30.1%. That is as uncertain as the absorption near the edge.", "At photon energies where a polarisation has a negative ε₁ and an ε₂ under 0.05, it reflects light and hardly absorbs it, so its k counts as zero in the absorption, the onsets and the efficiency. That holds for a uniform film, and for these smeared lines, which have no far tails. Lines with tails could absorb much of that light, and so could a film of very fine grains, unless all three ε₁ are negative. Counting that k would raise the efficiency from 30.1 to 32.3%. Part of the solar current comes from photon energies at which a polarisation has a negative ε₁, and a flat face would reflect over 90% of its light. Leaving those k out would lower the efficiency from 30.1 to 24.8%.", "The shift exceeds the gap that it corrects, so the strength of the absorption near the edge is uncertain. Where that absorption is strong, the index is uncertain too, even at long wavelengths. In a magnet one shift for all transitions is crude, and those within an ion's own shell, which colour many such crystals, are missing. If p, d or f levels of Os form a band edge, spin–orbit coupling mixes them, which can brighten a weak or forbidden transition, though not one that parity forbids.", "HSE06 can hold up moments and open a false gap in a compound of a 4d or 5d metal that is really a metal, as many ruthenates and molybdates are.", "The remaining notes are on the crystal's structure and ground state.", "Learned potentials relaxed some other structures of this formula and put them higher, and DFT didn't calculate them, so one may still be lower.", "The ground state's band edges weren't searched for again with spin–orbit coupling, so its gap with that may be too wide.", "Without a U, the gap in r²SCAN of a compound with moments on an open d shell can be several times too narrow."]}, "run_times": {"this_property": ["HSE06 single point with band energies (40 atoms, 18 k-points, bands at 12 k-points, spin-polarised): 1.9 min on 32 vCPUs (Intel Xeon).", "r²SCAN single point with independent-particle optics (40 atoms, 192 k-points, 362 bands, k·p interpolation between the k-points, spin-polarised): 6.9 min on 16 vCPUs (Intel Xeon).", "r²SCAN single point with independent-particle optics (40 atoms, 192 k-points, 1 k-point for the optics, 126 empty bands, spin-polarised): 7.5 min on 16 vCPUs (Intel Xeon).", "Together these used 4.9 vCPU-hours."]}}